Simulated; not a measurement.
{"material": "amorphous Zr₄₀Hf₃₉Al₂₁ oxynitride with 7% N", "nominal_atomic_percent": {"Al": 7.42, "Hf": 13.78, "N": 4.53, "O": 60.15, "Zr": 14.13}, "how_its_cells_were_made": "The learned potential PET-MAD-S 1.6 cooled 6 melts of about 100 atoms (starting temperature 4100 to 4500 K) at 91 to 99 K/ps, with its pressure corrected to DFT's, to 45% of their starting temperature, and then to 300 K in a few ps. VASP, in r²SCAN+rVV10 without spin, then relaxed each glass's atoms and volume at 0 K. Springs kept the hot anions from pairing. So fast a quench leaves more disorder than a real glass has, and the composition may really crystallise or unmix.", "cell": "Number 1 of 6. One cell's values scatter about the glass's.", "atoms_in_the_cell": {"Al": 7, "Hf": 14, "N": 5, "O": 59, "Zr": 14}, "structure": {"method": "A learned potential's quench, last relaxed in r²SCAN+rVV10 by our DFT code.", "cubic_cell_side_angstrom": 10.632, "positions_angstrom": {"Al": [[8.65, 7.72, 3.34], [5.43, 0.17, 0.69], [5.21, 3.62, 7.14], [10.62, 6.74, 4.85], [5.14, 6.47, 7.03], [0.83, 1.71, 2.65], [9.23, 1.21, 6.99]], "Hf": [[1.19, 4.27, 1.01], [6.57, 2.69, 2.1], [8.73, 4.1, 7.32], [3.64, 0.5, 8.16], [1.98, 4.93, 6.38], [3.68, 10.62, 3.18], [2.28, 8.36, 6.8], [6.68, 4.68, 9.76], [5.95, 7.49, 1.22], [8.72, 5.23, 1.57], [0.27, 6.17, 9.07], [9.08, 1.81, 0.2], [7.82, 7.44, 8.8], [3.43, 3.52, 3.32]], "N": [[5.25, 4.07, 2.78], [2.0, 6.49, 7.82], [7.75, 3.59, 0.53], [1.6, 0.17, 3.42], [7.61, 8.85, 4.43]], "O": [[5.39, 10.31, 6.74], [4.8, 4.51, 10.16], [7.22, 8.48, 7.12], [9.65, 2.73, 6.07], [9.93, 0.28, 5.45], [1.76, 7.17, 5.17], [1.95, 4.4, 9.71], [5.26, 0.3, 9.52], [2.14, 2.66, 1.92], [9.66, 6.18, 3.35], [7.4, 1.24, 6.73], [3.78, 1.75, 4.35], [0.44, 9.0, 7.06], [6.75, 3.75, 7.99], [1.92, 2.93, 6.69], [7.29, 1.64, 3.75], [3.22, 4.99, 4.72], [6.97, 8.92, 9.74], [4.93, 1.38, 1.93], [9.27, 0.13, 9.99], [3.77, 9.98, 1.18], [8.92, 9.01, 2.1], [3.81, 8.77, 4.25], [2.45, 5.23, 2.25], [10.29, 5.54, 0.34], [4.35, 7.37, 10.59], [2.47, 9.36, 8.86], [0.16, 4.54, 7.79], [4.31, 7.97, 6.94], [6.15, 9.39, 1.7], [0.74, 2.57, 4.18], [0.27, 2.65, 10.59], [2.52, 1.63, 9.18], [8.13, 4.75, 5.51], [7.23, 0.94, 1.02], [2.66, 10.51, 6.42], [7.37, 6.62, 2.62], [10.22, 3.81, 2.24], [4.85, 6.84, 2.74], [10.28, 8.42, 4.14], [1.82, 6.82, 10.36], [5.62, 10.48, 4.14], [4.13, 5.01, 7.38], [0.39, 0.94, 7.68], [4.63, 2.02, 7.21], [9.83, 7.9, 9.15], [8.9, 10.17, 7.72], [0.4, 5.03, 5.14], [6.09, 6.35, 8.47], [1.91, 8.1, 2.23], [9.98, 0.95, 2.0], [9.55, 7.05, 6.24], [5.82, 6.6, 5.43], [9.17, 2.44, 8.58], [8.66, 5.53, 8.76], [7.88, 4.06, 3.11], [7.36, 6.38, 0.15], [5.72, 3.57, 5.46], [0.8, 9.59, 0.35]], "Zr": [[3.42, 5.82, 9.45], [9.16, 8.98, 5.99], [6.85, 10.3, 8.21], [0.06, 9.82, 8.97], [1.19, 1.11, 5.6], [3.0, 6.88, 3.45], [5.81, 1.46, 5.44], [9.66, 3.82, 4.3], [2.6, 8.65, 0.21], [6.41, 5.12, 4.14], [0.32, 9.5, 2.38], [5.64, 8.76, 5.34], [0.91, 2.7, 8.64], [7.51, 10.36, 2.92]]}}, "density": {"method": "The volume that VASP's r²SCAN+rVV10 gave after the learned potential's quench.", "known_error": "It was 4% from the measured density (root mean square) in 45 oxide glasses and dense films.", "g_per_cm3": 6.88}, "thermal_conductivity": {"method": "Calculated by the harmonic theory of Allen and Feldman, in r²SCAN+rVV10 without spin, by our plane-wave PAW DFT code. That relaxed the cell's atoms again at its volume, to 0.003 eV/Å, and found its force constants by perturbation theory, at 500 eV and Γ. They were interpolated to 4×4×4 wavevectors, with the long-ranged forces of the Born charges. A mode's diffusivity sums its couplings to the others by the heat flux, and we gave that sum's delta function a Gaussian's standard deviation of 1.2 meV, which is four spacings of the lower half of the modes. The modes have Bose–Einstein statistics, and the structure is frozen at every temperature. Anharmonicity, the long free paths of sound waves, any electrons' heat and a film's interfaces are left out.", "known_error": "It usually reads low, and it failed its check on films. For about 55 bulk oxide glasses at room temperature, it gave a median 0.8 of the measured value, and 0.65 to 1.1 for eight in ten. About a quarter of those were measured as diffusivities, which we multiplied by our own heat capacities. For 19 oxide and nitride films the median was 0.8 too, but that range was 0.5 to 1.6, and it predicted the changes between one laboratory's films no better than assuming none. In–Zn and In–Ga–Zn oxides read 0.45 to 0.75, and no oxide of Hf or Zr could be checked. Other temperatures are nearly unchecked, and the cold values can be much lower still, as Si₃N₄'s was at 100 K.", "at_300_k_w_per_m_k": 0.881, "along_x_y_and_z_at_300_k_w_per_m_k": [0.898, 0.896, 0.848], "by_temperature_w_per_m_k": {"100 K": 0.396, "150 K": 0.571, "200 K": 0.707, "250 K": 0.808, "300 K": 0.881, "400 K": 0.972, "500 K": 1.02, "600 K": 1.06}}, "dielectric_response": {"method": "Perturbation theory in r²SCAN+rVV10 by our DFT code, on a shifted 2×2×2 mesh, with the ions' part from the harmonic modes at Γ. One soft mode can dominate that part in a cell.", "known_error": "These weren't themselves checked against measurements. In 356 oxide cells both constants were a median 2% above those of a method in VASP, whose static constant erred by about 25% against measured oxides. That one was 1.6 to 1.8 times too high for five of nine films with much La or Zr, and only 0.4 to 0.6 of the four highest measured constants, those of Nb₂O₅, SrTa₂O₆, LaLuO₃ and a bismuth borate.", "electronic_dielectric_constant": 4.49, "static_dielectric_constant": 22.7, "mean_born_charges_e": {"Al": 2.91, "Hf": 4.96, "N": -3.07, "O": -2.47, "Zr": 5.08}}, "run_times": ["r²SCAN+rVV10 relaxation, perturbation theory with a field and Allen–Feldman sums in our DFT code (99 atoms): 692 s on 16 vCPUs (AMD EPYC)."]}